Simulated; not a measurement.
{"formula": "C14H15ClN2OPd", "space_group": "P-1", "property": "spin–orbit splittings at the band edges", "method": {"name": "r²SCAN with spin–orbit coupling", "program": "dft", "known_error": "In our tests on 11 semiconductors with no atom heavier than tellurium, r²SCAN's split-off energies were typically 5% under the measured ones (in Carrier and Wei, arXiv:cond-mat/0403409), while its gaps are usually too narrow, and its spin splittings have had only one test against measurement (Sakano et al., arXiv:1205.3005)."}, "notes": ["The bands, and so the gap, were made self-consistent with spin–orbit coupling, with no atom moved.", "The crystal has an inversion, which with time reversal keeps every level twofold, so no band's spins are split.", "Coordinates of k are in the reciprocal axes of the conventional cell.", "The remaining notes are on the crystal's structure and ground state.", "In a crystal of molecules, the gap in r²SCAN+rVV10 was typically 35 to 45% narrower than by G₀W₀ in our tests."], "values": {"r²SCAN_gap_without_the_coupling_eV": 2.7, "r²SCAN_gap_with_the_coupling_eV": 2.68, "valence_top_at": "zone-boundary point k = (0.5, 0, 0)", "conduction_bottom_at": "near k = (0.35, 0.04, −0.6)", "valence_spin_splitting_meV": 0, "valence_spin_splitting_coefficient_α_eV_Å": 0, "conduction_spin_splitting_meV": 0, "conduction_spin_splitting_coefficient_α_eV_Å": 0}, "structure": {"cell": {"a": 9.055, "b": 9.07, "c": 9.977, "alpha": 90.13, "beta": 108.75, "gamma": 115.63}, "sites": [["N", "2i", 0.2209, 0.3055, 0.0781], ["N", "2i", 0.2741, 0.1384, 0.7316], ["H", "2i", 0.0592, 0.1116, 0.6058], ["H", "2i", 0.0948, 0.8019, 0.858], ["H", "2i", 0.1692, 0.4076, 0.5318], ["H", "2i", 0.1663, 0.5842, 0.4543], ["H", "2i", 0.1721, 0.6591, 0.6996], ["H", "2i", 0.1913, 0.5034, -0.0047], ["H", "2i", 0.1893, 0.6217, 0.2186], ["H", "2i", 0.2369, 0.1093, 0.1761], ["H", "2i", 0.2373, 0.211, 0.4059], ["H", "2i", 0.2794, 0.8986, 0.114], ["H", "2i", 0.3258, 0.9791, 0.546], ["H", "2i", 0.3667, 0.5793, 0.5434], ["H", "2i", 0.4455, 0.6342, 0.7914], ["H", "2i", 0.4564, 0.8577, 0.3917], ["H", "2i", 0.4975, 0.958, 0.6807], ["Pd", "2i", 0.2391, 0.2259, 0.8962], ["C", "2i", 0.2052, 0.445, 0.0899], ["C", "2i", 0.206, 0.5106, 0.2156], ["C", "2i", 0.2126, 0.7869, 0.8996], ["C", "2i", 0.2229, 0.4316, 0.3352], ["C", "2i", 0.2308, 0.2245, 0.1909], ["C", "2i", 0.2322, 0.2831, 0.3195], ["C", "2i", 0.2298, 0.5037, 0.4734], ["C", "2i", 0.2582, 0.7099, 0.8106], ["C", "2i", 0.3192, 0.8453, 0.0432], ["C", "2i", 0.4105, 0.1142, 0.7547], ["C", "2i", 0.4145, 0.6967, 0.8629], ["C", "2i", 0.4446, 0.0435, 0.6403], ["C", "2i", 0.4728, 0.238, 0.9959], ["C", "2i", 0.4743, 0.832, 0.0957], ["O", "2i", 0.1549, 0.0938, 0.5939], ["Cl", "2i", 0.0442, 0.8046, 0.2657]], "relaxed_in": "r²SCAN+rVV10", "starting_structure": "a measured one from the Crystallography Open Database"}, "ground_state": {"method": "r²SCAN+rVV10", "program": "dft", "energy_above_hull_meV_per_atom": 233, "magnetic_order": "none"}, "notes_on_the_results": {"notes": ["Without the coupling, neither edge is a threefold level that lies clear of the other bands, so no split-off energy is given."]}, "run_times": {"this_property": ["r²SCAN single point, 2 runs (68 atoms): 7 s (18 k-points) and 37 s (4×4×4 k-mesh) on 16 vCPUs.", "r²SCAN single point with band energies, 2 runs (68 atoms, 18 k-points): 30 s (bands at 18 k-points) and 51 s (bands at 68 k-points) on 16 vCPUs (Intel Xeon).", "r²SCAN+SOC single point with band energies (68 atoms, 18 k-points, with a search for the band edges over many further k-points): 46 s on 16 vCPUs (Intel Xeon).", "Together these used 46 vCPU-minutes."]}}